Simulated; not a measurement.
{"formula": "Zr3Sn4Sb2", "space_group": "C2", "property": "plasma frequency and Fermi velocity", "method": {"name": "r²SCAN", "program": "The DFT code and BoltzTraP2 26.3.1", "known_error": "In our tests on 28 metals, its plasma frequencies missed the measured ones by 13% in the median and were mostly too high, most of all in the magnets Fe and FeSn, at 1.7 and 2.6 times the measured."}, "notes": ["BoltzTraP2 interpolated the bands from 788 irreducible k-points. The sums over the Fermi surface are at 300 K, without spin–orbit coupling. The plasma frequency is Drude's, unscreened. All electrons are taken to have one mean free path λ, which isn't calculated. Correlations that make electrons heavier are left out."], "values": {"plasma_frequency_eV": 3.67, "rms_fermi_velocity_1e5_m_per_s": 6.05, "resistivity_times_mean_free_path_1e-16_ohm_m2": 24.8, "lowest_plasma_frequency_eV": 3.55, "highest_plasma_frequency_eV": 3.76, "resistivity_times_mean_free_path_along_best_axis_1e-16_ohm_m2": 22.9, "resistivity_times_mean_free_path_along_worst_axis_1e-16_ohm_m2": 27.4}, "structure": {"cell": {"a": 5.56, "b": 9.654, "c": 7.633, "beta": 90.4}, "sites": [["Zr", "2a", 0, 0, 0], ["Zr", "4c", 0.2428, 0.2418, 0.6623], ["Sn", "2a", 0, 0.331, 0], ["Sn", "2a", 0, 0.6678, 0], ["Sn", "4c", 0.2458, 0.9086, 0.6695], ["Sb", "4c", 0.2454, 0.5751, 0.6673]], "relaxed_in": "r²SCAN", "starting_structure": "a calculated one from the Materials Project"}, "ground_state": {"method": "r²SCAN", "program": "dft", "energy_above_hull_meV_per_atom": 20, "magnetic_order": "none"}, "notes_on_the_results": {"notes": ["The plasma frequency is 3.76 eV at 21° from the normal to the bc plane, 3.69 at 15° from [10−1] and 3.55 along b, with a root mean square of 3.67. On their own k-mesh, these sums have 0.32 states per eV and atom at the Fermi level.", "The resistivity times λ is 22.9 × 10⁻¹⁶ Ω m² at 4° from the normal to the bc plane, 24.4 along b and 27.4 at 4° from c, with a harmonic mean of 24.8."]}, "run_times": {"this_property": ["r²SCAN single point with band energies, 5 runs (9 atoms, 245 k-points): from 12 s (bands at 109 k-points) to 38 s (bands at 320 k-points) on 16 vCPUs (AMD EPYC), summing to 2.1 min.", "BoltzTraP2, band interpolation and Boltzmann transport, 3 runs (9 atoms, 5 bands): from 8 s (109 irreducible k-points) to 11 s (788 irreducible k-points) on 4 vCPUs (AMD EPYC), summing to 27 s.", "Together these used 36 vCPU-minutes."]}}